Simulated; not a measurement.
{"material": "amorphous SiO₂/largely crystalline HfO₂ with an oxide layer of Ga, at 3.6×10¹⁴ cations/cm²", "family": "thinner and thicker dipole layers between amorphous silica and largely crystalline hafnia", "design": {"dopant": "Ga", "codopant": null, "share": 50, "cations": 4}, "added_cations_1e14_per_cm2": {"Ga": 3.63}, "method": "Learned potentials made this structure. NEP89 quenched the two films, and PET-MAD relaxed them, and then, with every mass set to 25 u, melted the middle of the stack at 5000 K, held it at 3200 K for 4.5 ps, cooled it to 1400 K in 9 ps and then to 100 K, and relaxed it. r²SCAN at 500 eV (PAW, Γ point, dipole correction) then relaxed it for up to 12 steps, towards 0.12 eV/Å. Atoms tagged 0 stayed where the potentials put them, and those tagged 2 moved as one body. The undoped stacks' and crystalline oxides' values were calculated beforehand in the DFT code, with the same PAW files. A threshold shift is the vacuum step of a blank, which is the same stack with a layer of HfO₂, less this stack's. The blank's layer has as many cations as this one. What HSE06 adds to the blank is taken from a blank with eight. No cell was tested for whether bonds still join the silica to the hafnia.", "check_against_measurements": "At this dose the method failed its check. With La, Al and Y, mean shifts from the blank were 0.165 V off, where predicting no shift gives 0.166, though the three came out in the measured order. From the stack with no layer, which wasn't the check's zero, they were 0.05 V off. The measured values were interpolated or scaled from other doses, and the other elements and quantities are unchecked at this one. No measured shift was compared for Ga.", "limits": "There is no silicon channel, gate metal or fixed charge, and the layer was put at the interface by hand. The potentials have no explicit long-range electrostatics. PET-MAD's energies favour large dipoles more than r²SCAN's do, so it probably exaggerates differences between layers. The slab's free faces can set its gap. The melt's height is fixed by an assumed volume for each oxide, which the added thickness mostly repeats.", "note": "This is one small glass. Its step scatters from glass to glass by 0.6 to 1.2 V, depending on the layer, so only the mean of many is a prediction. A state's shares are as the DFT code divides it among the atoms, and another division would give other shares.", "zero_of_the_shifts": "The blank only adds HfO₂ to HfO₂, which should shift nothing, yet its vacuum step lies 0.21 ± 0.05 V from that of the stack with no layer, for an unknown cause. So the zero of these shifts is unsure by about that much, and those from the blank were mostly more negative than the measured ones.", "threshold_shift_of_all_cells_V": {"mean": 0.1, "standard_error": 0.074, "cells": 126, "mean_from_the_stack_with_no_layer": 0.311}, "r2SCAN": {"vacuum_step_hafnia_less_silica_eV": -2.375, "slab_gap_eV": 3.922, "highest_filled_state_shares": {"O": 0.96, "Si": 0.03, "Hf": 0.0, "Ga": 0.01}, "lowest_empty_state_shares": {"O": 0.41, "Si": 0.0, "Hf": 0.58, "Ga": 0.01}, "threshold_shift_V": 0.537, "largest_force_left_eV_per_angstrom": 1.075, "dopants": {"Ga": {"effective_coordination_number": 3.81, "oxygen_bond_angstrom": 1.833, "share_of_its_oxygens_on_Si": 0.46, "share_of_its_oxygens_on_Hf": 0.62}}, "Si_O_Si_bridges": 42, "oxygens_on_one_Si": 12, "O_O_bonds": 0}, "structure_from_the_learned_potentials": {"cell_angstrom": [10.5, 10.5, 27.0], "elements": "O Si Si O O Si Si O O Si O O O O O O Si Si O O O O O Si O O O O O Si O O Si Si Si O O O O O Si O Si O O Si O Si O O O O O O Si Si Si O Si O Si O O O O O Si Si Si O O O O O O O Hf O O Hf Hf O Hf O Hf O O Hf O O O Hf O O Hf O Hf O O Hf O O O O Hf O O O Hf Hf O O O Hf O Hf O Hf O O O Hf O Hf O Hf O O O Hf O O Hf O O Hf O Hf O O O Hf O O O Ga Ga Ga O O O Ga O O", "tags": "0111011010010010000011001111000001011000110100110100011000110100110110001221211212112121121222211112112222122112222121112112211212111221221121221111111111", "positions_angstrom": [[3.617, 1.126, 7.152], [0.207, 2.85, 10.589], [8.426, 1.34, 11.752], [8.323, 0.729, 10.229], [2.63, 7.328, 5.326], [2.47, 9.834, 13.175], [2.901, 1.805, 11.211], [6.095, 4.151, 5.563], [2.446, 6.425, 14.526], [1.507, 3.139, 5.948], [9.418, 0.23, 5.78], [1.924, 7.906, 9.878], [2.141, 4.634, 5.71], [0.182, 6.115, 5.772], [6.102, 2.934, 9.951], [10.441, 2.784, 5.616], [6.279, 2.517, 5.753], [1.749, 6.162, 6.102], [7.219, 9.412, 6.631], [8.988, 1.961, 7.702], [4.281, 2.438, 11.74], [9.434, 2.628, 11.594], [2.459, 2.173, 5.052], [8.832, 9.543, 6.732], [6.088, 4.234, 12.316], [4.233, 8.337, 10.844], [9.969, 6.49, 11.038], [3.017, 6.102, 11.783], [9.32, 8.074, 6.336], [2.61, 7.685, 8.421], [4.846, 8.746, 6.093], [6.202, 2.205, 7.352], [6.778, 5.261, 6.553], [9.648, 6.224, 12.6], [9.443, 6.507, 6.708], [8.238, 4.8, 10.132], [6.9, 1.762, 12.154], [1.699, 2.822, 7.543], [9.465, 6.393, 8.339], [7.808, 2.2, 5.301], [10.038, 3.966, 14.488], [7.992, 6.136, 12.815], [3.26, 8.761, 5.869], [0.175, 4.264, 9.768], [5.09, 1.649, 5.036], [9.194, 1.832, 6.078], [2.992, 1.531, 9.617], [2.793, 7.622, 11.25], [9.324, 9.931, 8.231], [6.031, 6.564, 10.519], [3.969, 6.852, 8.735], [2.619, 8.9, 7.347], [6.53, 4.688, 8.053], [0.159, 1.542, 9.595], [5.828, 2.819, 11.551], [3.077, 2.262, 8.18], [6.088, 8.315, 6.999], [6.265, 6.781, 6.508], [9.606, 5.512, 9.735], [2.742, 0.458, 12.074], [3.602, 1.123, 5.522], [1.612, 2.772, 11.416], [8.343, 5.433, 6.209], [1.749, 6.509, 7.709], [8.977, 0.415, 12.978], [10.137, 7.307, 13.677], [5.746, 3.326, 8.43], [9.308, 0.906, 8.934], [5.11, 7.523, 9.715], [5.972, 8.356, 8.631], [3.092, 10.142, 5.019], [4.138, 3.494, 8.28], [10.254, 8.972, 15.887], [0.187, 8.061, 19.958], [0.235, 9.812, 21.912], [2.138, 8.11, 16.244], [1.601, 9.811, 20.438], [1.393, 9.47, 18.259], [6.228, 4.554, 16.083], [6.85, 2.804, 20.456], [9.937, 0.519, 14.728], [5.439, 1.059, 19.968], [6.863, 5.8, 14.6], [6.437, 9.797, 18.103], [9.442, 4.555, 21.548], [0.42, 4.768, 15.663], [8.294, 9.808, 21.978], [0.304, 4.686, 17.795], [3.74, 9.876, 17.936], [7.961, 4.554, 20.169], [4.452, 6.416, 18.068], [6.85, 6.305, 20.456], [3.037, 9.809, 21.972], [8.296, 6.308, 21.978], [1.601, 2.81, 20.435], [0.713, 0.952, 16.498], [10.134, 8.565, 17.875], [8.429, 4.16, 14.908], [5.036, 6.392, 14.001], [6.853, 9.806, 20.451], [1.702, 6.285, 18.354], [9.166, 10.143, 18.294], [5.48, 2.804, 21.928], [5.434, 4.554, 19.97], [1.6, 6.311, 20.437], [2.716, 8.061, 20.154], [3.963, 3.428, 17.326], [7.964, 8.056, 20.164], [9.44, 8.057, 21.548], [5.33, 4.639, 17.938], [6.936, 6.185, 18.385], [5.436, 8.05, 19.969], [8.295, 2.804, 21.981], [9.442, 1.057, 21.546], [5.481, 6.302, 21.928], [0.594, 7.004, 15.358], [0.184, 4.559, 19.956], [5.157, 0.837, 17.731], [7.21, 7.269, 15.794], [8.67, 1.243, 16.184], [0.237, 2.81, 21.913], [2.241, 10.231, 16.288], [9.987, 6.612, 17.126], [4.183, 4.558, 21.55], [5.479, 9.806, 21.919], [7.548, 2.902, 16.403], [3.592, 1.122, 16.19], [2.718, 1.058, 20.152], [5.903, 1.799, 16.001], [4.183, 8.057, 21.55], [6.561, 2.792, 18.281], [1.36, 10.361, 14.257], [3.129, 7.86, 17.975], [2.714, 4.563, 20.154], [0.236, 6.308, 21.914], [10.022, 1.473, 17.946], [0.189, 1.064, 19.956], [4.184, 1.057, 21.548], [10.286, 4.807, 13.119], [1.133, 2.9, 18.326], [7.967, 1.056, 20.161], [6.253, 7.814, 17.468], [3.038, 2.809, 21.964], [3.038, 6.311, 21.969], [3.628, 9.415, 14.25], [4.188, 2.783, 15.598], [3.484, 5.303, 13.385], [3.848, 7.66, 14.793], [10.396, 2.427, 14.377], [2.049, 8.482, 12.411], [9.192, 3.379, 17.651], [7.053, 5.399, 11.3], [3.677, 3.69, 14.163], [4.653, 8.109, 16.375]]}, "structure_after_r2SCAN": {"cell_angstrom": [10.5, 10.5, 27.0], "elements": "O Si Si O O Si Si O O Si O O O O O O Si Si O O O O O Si O O O O O Si O O Si Si Si O O O O O Si O Si O O Si O Si O O O O O O Si Si Si O Si O Si O O O O O Si Si Si O O O O O O O Hf O O Hf Hf O Hf O Hf O O Hf O O O Hf O O Hf O Hf O O Hf O O O O Hf O O O Hf Hf O O O Hf O Hf O Hf O O O Hf O Hf O Hf O O O Hf O O Hf O O Hf O Hf O O O Hf O O O Ga Ga Ga O O O Ga O O", "tags": "0111011010010010000011001111000001011000110100110100011000110100110110001221211212112121121222211112112222122112222121112112211212111221221121221111111111", "positions_angstrom": [[3.617, 1.126, 7.152], [0.179, 2.874, 10.561], [8.358, 1.413, 11.696], [8.276, 0.76, 10.198], [2.63, 7.328, 5.326], [2.505, 10.064, 13.126], [2.927, 1.97, 11.196], [6.095, 4.151, 5.563], [2.445, 6.719, 14.469], [1.507, 3.139, 5.948], [9.418, 0.23, 5.78], [1.886, 8.025, 9.83], [2.141, 4.634, 5.71], [0.182, 6.115, 5.772], [6.125, 3.002, 9.959], [10.441, 2.784, 5.616], [6.279, 2.517, 5.753], [1.749, 6.162, 6.102], [7.219, 9.412, 6.631], [8.988, 1.961, 7.702], [4.234, 2.761, 11.698], [9.379, 2.687, 11.532], [2.459, 2.173, 5.052], [8.832, 9.543, 6.732], [6.185, 4.326, 12.349], [4.214, 8.492, 10.759], [10.005, 6.634, 10.913], [2.933, 6.311, 11.721], [9.32, 8.074, 6.336], [2.61, 7.685, 8.421], [4.846, 8.746, 6.093], [6.202, 2.205, 7.352], [6.778, 5.261, 6.553], [9.638, 6.445, 12.462], [9.443, 6.507, 6.708], [8.261, 4.865, 10.143], [6.841, 1.829, 12.13], [1.699, 2.822, 7.543], [9.465, 6.393, 8.339], [7.808, 2.2, 5.301], [9.986, 4.248, 14.38], [7.987, 6.398, 12.703], [3.26, 8.761, 5.869], [0.179, 4.288, 9.747], [5.09, 1.649, 5.036], [9.194, 1.832, 6.078], [2.993, 1.582, 9.631], [2.77, 7.827, 11.188], [9.324, 9.931, 8.231], [5.903, 6.588, 10.596], [3.969, 6.852, 8.735], [2.619, 8.9, 7.347], [6.53, 4.688, 8.053], [0.146, 1.539, 9.604], [5.824, 2.951, 11.549], [3.077, 2.262, 8.18], [6.088, 8.315, 6.999], [6.265, 6.781, 6.508], [9.632, 5.548, 9.716], [2.972, 0.63, 12.068], [3.602, 1.123, 5.522], [1.566, 2.81, 11.424], [8.343, 5.433, 6.209], [1.749, 6.509, 7.709], [8.932, 0.508, 12.925], [10.163, 7.556, 13.49], [5.746, 3.326, 8.43], [9.298, 0.908, 8.927], [5.082, 7.565, 9.708], [5.972, 8.356, 8.631], [3.092, 10.142, 5.019], [4.138, 3.494, 8.28], [10.222, 9.325, 15.672], [0.003, 8.466, 19.79], [0.052, 10.217, 21.745], [2.06, 8.432, 16.178], [1.418, 10.215, 20.27], [1.343, 9.881, 18.135], [6.092, 4.858, 15.9], [6.667, 3.208, 20.289], [9.899, 0.763, 14.632], [5.255, 1.463, 19.8], [6.871, 6.117, 14.468], [6.389, 10.234, 17.997], [9.258, 4.959, 21.381], [0.378, 5.095, 15.51], [8.11, 10.213, 21.81], [0.184, 5.052, 17.642], [3.686, 10.229, 17.656], [7.778, 4.958, 20.002], [3.886, 6.395, 17.981], [6.666, 6.709, 20.288], [2.853, 10.213, 21.805], [8.112, 6.712, 21.81], [1.417, 3.214, 20.268], [0.697, 1.29, 16.361], [10.173, 8.885, 17.684], [8.384, 4.508, 14.813], [5.016, 6.642, 13.887], [6.67, 10.21, 20.284], [1.389, 6.772, 18.221], [9.132, 10.413, 18.097], [5.296, 3.208, 21.761], [5.251, 4.958, 19.802], [1.416, 6.715, 20.27], [2.533, 8.465, 19.986], [4.062, 3.462, 17.28], [7.781, 8.46, 19.997], [9.257, 8.461, 21.38], [5.175, 4.991, 17.76], [6.628, 6.606, 18.176], [5.252, 8.454, 19.802], [8.111, 3.208, 21.814], [9.259, 1.462, 21.379], [5.297, 6.707, 21.761], [0.564, 7.313, 15.202], [0.001, 4.964, 19.789], [4.973, 1.307, 17.547], [7.27, 7.686, 15.53], [8.618, 1.561, 16.067], [0.054, 3.214, 21.746], [2.22, 10.565, 16.119], [9.813, 6.962, 16.874], [4.0, 4.962, 21.383], [5.296, 10.211, 21.752], [7.471, 3.236, 16.286], [3.532, 1.466, 15.901], [2.535, 1.463, 19.984], [5.907, 2.087, 15.828], [4.0, 8.461, 21.383], [6.557, 3.244, 18.139], [1.348, 10.676, 14.089], [3.068, 8.173, 17.888], [2.531, 4.967, 19.986], [0.053, 6.712, 21.747], [9.952, 1.796, 17.755], [0.006, 1.468, 19.788], [4.001, 1.461, 21.381], [10.231, 5.016, 12.978], [1.048, 3.302, 18.164], [7.784, 1.461, 19.994], [6.459, 8.365, 17.212], [2.854, 3.214, 21.797], [2.854, 6.716, 21.802], [3.58, 9.621, 14.28], [4.255, 3.071, 15.421], [3.431, 5.577, 13.295], [3.885, 7.878, 14.751], [10.302, 2.705, 14.284], [2.067, 8.738, 12.337], [9.13, 3.718, 17.474], [7.071, 5.498, 11.259], [3.569, 4.027, 14.144], [4.687, 8.215, 16.396]]}, "run_times": ["melt and quench of 2 cells with the learned potential PET-MAD, 64 runs (154 atoms): 1,950 to 4,652 s each on 4 vCPUs (AMD EPYC, Intel Xeon).", "r²SCAN relaxation, 128 runs (154 atoms): 86 to 663 s each on 16 vCPUs (AMD EPYC, Intel Xeon).", "HSE06 single point, 4 runs (154 atoms): 330 to 685 s each on 16 vCPUs (AMD EPYC, Intel Xeon)."]}